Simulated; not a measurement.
{"material": "amorphous SiO₂/largely crystalline HfO₂ with an oxide layer of Sc", "family": "dipole layers between amorphous silica and largely crystalline hafnia", "design": {"dopant": "Sc", "codopant": null, "share": 50}, "added_cations_1e14_per_cm2": {"Sc": 7.26}, "method": "Learned potentials made this structure. NEP89 quenched the two films, and PET-MAD relaxed them, and then, with every mass set to 25 u, melted the middle of the stack at 5000 K, held it at 3200 K for 4.5 ps, cooled it to 1400 K in 9 ps and then to 100 K, and relaxed it. r²SCAN at 500 eV (PAW, Γ point, dipole correction) then relaxed it for up to 12 steps, towards 0.12 eV/Å. Atoms tagged 0 stayed where the potentials put them, and those tagged 2 moved as one body. The undoped stacks' and crystalline oxides' values were calculated beforehand in the DFT code, with the same PAW files. A threshold shift is the vacuum step of a blank, which is the same stack with a layer of HfO₂, less this stack's.", "check_against_measurements": "This method missed its check: for six elements, differences between mean shifts were 0.32 V off, where 0.25 was allowed and predicting no change gives 0.44. That supports a large change's direction, and not its size. The other quantities are unchecked. Measured with Sc alone, in other stacks: −0.05 V for a whole film of its oxide, with fixed charge taken out (Adachi et al., ECS Transactions 11(4), 157, 2007).", "limits": "There is no silicon channel, gate metal or fixed charge, and the layer was put at the interface by hand. The potentials have no explicit long-range electrostatics. PET-MAD's energies favour large dipoles more than r²SCAN's do, so it probably exaggerates differences between layers. The slab's free faces can set its gap. The melt's height is fixed by an assumed volume for each oxide, which the added thickness mostly repeats.", "note": "This is one small glass. Its step scatters from glass to glass by 0.6 to 1.2 V, depending on the layer, so only the mean of many is a prediction. A state's shares are as the DFT code divides it among the atoms, and another division would give other shares.", "zero_of_the_shifts": "The blank only adds HfO₂ to HfO₂, which should shift nothing, yet its vacuum step lies 0.26 ± 0.05 V from that of the stack with no layer, for an unknown cause. So the zero of these shifts is unsure by about that much, and those from the blank were mostly more negative than the measured ones. This layer's mean shift is negative from the blank and positive from the stack with no layer, so the calculation doesn't show which way it moves a threshold.", "threshold_shift_of_all_cells_V": {"mean": -0.062, "standard_error": 0.065, "cells": 127, "mean_from_the_stack_with_no_layer": 0.209}, "r2SCAN": {"vacuum_step_hafnia_less_silica_eV": -1.737, "slab_gap_eV": 4.335, "highest_filled_state_shares": {"O": 0.95, "Si": 0.01, "Hf": 0.04, "Sc": 0.01}, "lowest_empty_state_shares": {"O": 0.31, "Si": 0.0, "Hf": 0.16, "Sc": 0.53}, "threshold_shift_V": 0.144, "largest_force_left_eV_per_angstrom": 0.052, "dopants": {"Sc": {"effective_coordination_number": 4.86, "oxygen_bond_angstrom": 2.073, "share_of_its_oxygens_on_Si": 0.32, "share_of_its_oxygens_on_Hf": 0.61}}, "Si_O_Si_bridges": 44, "oxygens_on_one_Si": 8, "O_O_bonds": 0}, "structure_from_the_learned_potentials": {"cell_angstrom": [10.5, 10.5, 29.0], "elements": "O O O Si O O Si O O Si Si Si O O Si Si O Si O Si O Si Si Si O O Si O Si O O O Si Si O O Si O O Si O O Si O O O O O O O O O O Si O Si Si O O Si O O O O O O O O Si O O O O O O O Hf Hf Hf Hf Hf Hf O Hf O Hf O O O O Hf O Hf O O O Hf O O Hf O O O O O O Hf Hf O O O O Hf Hf O O O O O O O O O O Hf O O O O O Hf Hf Hf Hf O Hf O Hf O O O O O Hf O O Sc O Sc O O Sc O O O O O O Sc Sc Sc Sc Sc O", "tags": "10010000100000111011110111110010001010000100001011110011000110000111010121122221211111121222112222112211111121212121211121222121221122221212122111111111111111111111", "positions_angstrom": [[6.518, 9.791, 16.264], [1.394, 6.51, 7.676], [8.62, 4.161, 5.418], [0.805, 6.544, 11.314], [8.257, 10.079, 8.958], [5.277, 7.773, 5.89], [3.845, 8.242, 6.458], [9.301, 0.424, 6.857], [4.841, 8.458, 10.315], [4.896, 7.31, 9.169], [1.675, 0.043, 9.044], [8.517, 4.153, 8.546], [9.757, 8.275, 7.59], [2.667, 0.768, 8.007], [8.22, 10.084, 10.569], [7.48, 2.256, 11.216], [6.592, 2.077, 12.528], [6.628, 7.547, 6.744], [4.533, 5.982, 10.074], [3.303, 1.172, 11.164], [3.948, 2.163, 10.07], [9.144, 7.867, 12.432], [4.367, 3.67, 6.461], [5.295, 9.399, 11.536], [9.135, 8.945, 11.208], [8.563, 3.549, 11.464], [7.851, 5.108, 11.3], [2.412, 6.727, 11.306], [2.022, 5.938, 6.293], [6.277, 7.185, 8.311], [6.76, 9.846, 11.149], [3.202, 4.806, 6.327], [3.911, 0.792, 6.996], [8.727, 9.536, 7.508], [6.536, 2.469, 9.863], [3.847, 7.892, 8.062], [4.736, 7.5, 13.923], [3.892, 2.138, 6.038], [4.679, 3.568, 8.05], [0.535, 7.675, 8.396], [0.061, 2.708, 6.587], [6.429, 4.843, 11.956], [7.195, 4.681, 6.089], [7.486, 8.92, 6.676], [1.434, 8.998, 8.64], [0.747, 5.16, 5.576], [8.477, 8.421, 13.769], [3.81, 9.864, 6.216], [0.214, 7.028, 9.864], [8.593, 1.082, 11.045], [5.216, 8.72, 12.983], [2.612, 1.936, 12.394], [7.202, 4.192, 7.627], [10.064, 4.243, 6.238], [0.238, 7.516, 12.519], [3.738, 5.824, 11.52], [5.148, 2.332, 8.979], [7.341, 6.294, 6.028], [0.371, 0.977, 8.843], [2.943, 3.325, 13.166], [2.166, 0.198, 10.548], [2.702, 7.331, 5.704], [9.688, 4.899, 7.689], [8.979, 2.593, 8.663], [5.714, 4.137, 5.611], [0.359, 5.045, 11.722], [3.275, 4.328, 11.919], [8.124, 5.184, 9.718], [9.943, 1.676, 7.711], [4.463, 6.288, 12.912], [5.21, 1.019, 7.992], [4.426, 0.212, 11.731], [10.038, 0.855, 23.582], [2.907, 9.69, 19.839], [10.042, 1.889, 19.328], [1.289, 3.248, 21.566], [3.041, 4.666, 22.047], [1.289, 2.003, 23.154], [8.294, 7.248, 23.157], [10.043, 6.314, 17.233], [6.541, 4.667, 22.046], [8.306, 3.164, 19.421], [8.48, 3.724, 14.034], [8.398, 8.442, 19.415], [3.0, 7.154, 19.61], [2.978, 0.459, 18.149], [7.986, 7.095, 17.346], [8.3, 8.497, 21.574], [1.662, 7.154, 17.439], [1.29, 5.776, 21.766], [10.041, 9.912, 22.06], [1.292, 8.498, 21.573], [1.232, 3.191, 19.453], [1.049, 9.827, 17.857], [10.044, 8.544, 23.536], [3.04, 8.546, 23.53], [8.29, 2.001, 23.152], [3.038, 3.298, 23.522], [6.592, 7.168, 19.614], [6.576, 5.744, 18.223], [10.039, 3.297, 23.527], [4.789, 0.528, 21.763], [10.061, 9.541, 20.02], [4.91, 4.46, 18.013], [6.69, 9.698, 19.837], [10.042, 7.165, 19.133], [4.748, 8.214, 19.517], [3.025, 5.625, 18.096], [4.792, 5.78, 21.758], [10.103, 4.81, 15.882], [6.538, 3.297, 23.518], [3.022, 4.44, 19.817], [3.038, 9.914, 22.056], [6.64, 0.392, 18.098], [3.045, 6.103, 23.575], [8.282, 4.58, 17.882], [8.292, 0.524, 21.767], [9.998, 4.269, 20.016], [3.073, 1.906, 19.668], [6.503, 1.9, 19.581], [3.04, 0.858, 23.578], [5.929, 7.415, 15.06], [1.288, 0.526, 21.769], [4.787, 3.254, 21.563], [6.54, 9.915, 22.055], [6.612, 4.463, 19.892], [6.542, 6.104, 23.574], [8.523, 9.876, 17.926], [8.296, 3.248, 21.565], [8.292, 5.777, 21.763], [10.035, 0.866, 17.645], [4.788, 2.966, 19.469], [4.788, 2.003, 23.148], [4.793, 7.25, 23.153], [10.041, 6.102, 23.579], [10.042, 4.663, 22.051], [4.791, 7.037, 17.718], [1.292, 7.249, 23.158], [1.556, 1.978, 17.648], [6.543, 8.546, 23.527], [4.796, 9.737, 18.2], [4.791, 8.502, 21.571], [6.538, 0.857, 23.576], [1.229, 8.387, 19.416], [2.988, 4.472, 16.349], [4.257, 3.224, 14.136], [7.824, 8.333, 15.598], [1.098, 4.683, 18.034], [8.484, 3.434, 16.027], [8.453, 6.441, 11.985], [3.437, 7.85, 14.876], [4.626, 3.322, 16.189], [10.09, 2.053, 16.023], [4.706, 1.756, 17.584], [6.451, 3.798, 15.704], [10.142, 7.893, 15.997], [3.064, 9.926, 16.335], [1.532, 3.561, 14.003], [6.38, 3.685, 13.582], [1.643, 8.506, 15.973], [10.149, 3.787, 12.996], [4.773, 8.748, 16.338], [1.155, 3.545, 16.134], [8.068, 1.901, 17.613]]}, "structure_after_r2SCAN": {"cell_angstrom": [10.5, 10.5, 29.0], "elements": "O O O Si O O Si O O Si Si Si O O Si Si O Si O Si O Si Si Si O O Si O Si O O O Si Si O O Si O O Si O O Si O O O O O O O O O O Si O Si Si O O Si O O O O O O O O Si O O O O O O O Hf Hf Hf Hf Hf Hf O Hf O Hf O O O O Hf O Hf O O O Hf O O Hf O O O O O O Hf Hf O O O O Hf Hf O O O O O O O O O O Hf O O O O O Hf Hf Hf Hf O Hf O Hf O O O O O Hf O O Sc O Sc O O Sc O O O O O O Sc Sc Sc Sc Sc O", "tags": "10010000100000111011110111110010001010000100001011110011000110000111010121122221211111121222112222112211111121212121211121222121221122221212122111111111111111111111", "positions_angstrom": [[6.565, 10.01, 16.099], [1.394, 6.51, 7.676], [8.62, 4.161, 5.418], [0.83, 6.56, 11.3], [8.257, 10.079, 8.958], [5.277, 7.773, 5.89], [3.845, 8.242, 6.458], [9.301, 0.424, 6.857], [4.872, 8.478, 10.29], [4.896, 7.31, 9.169], [1.675, 0.043, 9.044], [8.517, 4.153, 8.546], [9.757, 8.275, 7.59], [2.667, 0.768, 8.007], [8.268, 10.109, 10.562], [7.498, 2.289, 11.175], [6.618, 2.121, 12.49], [6.628, 7.547, 6.744], [4.541, 5.994, 10.074], [3.328, 1.155, 11.148], [3.952, 2.166, 10.066], [9.185, 7.912, 12.377], [4.367, 3.67, 6.461], [5.344, 9.403, 11.507], [9.252, 9.014, 11.176], [8.569, 3.592, 11.395], [7.874, 5.164, 11.249], [2.434, 6.752, 11.324], [2.022, 5.938, 6.293], [6.277, 7.185, 8.311], [6.832, 9.812, 11.174], [3.202, 4.806, 6.327], [3.911, 0.792, 6.996], [8.727, 9.536, 7.508], [6.545, 2.485, 9.836], [3.847, 7.892, 8.062], [4.774, 7.519, 13.908], [3.892, 2.138, 6.038], [4.679, 3.568, 8.05], [0.535, 7.675, 8.396], [0.061, 2.708, 6.587], [6.442, 4.91, 11.881], [7.195, 4.681, 6.089], [7.486, 8.92, 6.676], [1.434, 8.998, 8.64], [0.747, 5.16, 5.576], [8.493, 8.515, 13.676], [3.81, 9.864, 6.216], [0.225, 7.034, 9.863], [8.611, 1.116, 11.03], [5.236, 8.713, 12.94], [2.65, 1.924, 12.387], [7.202, 4.192, 7.627], [10.064, 4.243, 6.238], [0.258, 7.508, 12.517], [3.757, 5.842, 11.516], [5.148, 2.332, 8.979], [7.341, 6.294, 6.028], [0.371, 0.977, 8.843], [2.975, 3.346, 13.09], [2.178, 0.187, 10.55], [2.702, 7.331, 5.704], [9.688, 4.899, 7.689], [8.979, 2.593, 8.663], [5.714, 4.137, 5.611], [0.379, 5.054, 11.665], [3.302, 4.331, 11.843], [8.137, 5.236, 9.674], [9.943, 1.676, 7.711], [4.468, 6.273, 12.938], [5.21, 1.019, 7.992], [4.484, 0.223, 11.694], [10.095, 1.083, 23.399], [2.959, 9.915, 19.654], [10.1, 2.122, 19.139], [1.346, 3.476, 21.383], [3.098, 4.893, 21.864], [1.346, 2.23, 22.971], [8.351, 7.475, 22.974], [10.112, 6.507, 17.093], [6.598, 4.894, 21.864], [8.363, 3.392, 19.245], [8.497, 3.84, 13.914], [8.458, 8.659, 19.224], [3.043, 7.377, 19.466], [3.033, 0.681, 17.967], [8.063, 7.335, 17.255], [8.357, 8.724, 21.392], [1.713, 7.381, 17.301], [1.347, 6.004, 21.584], [10.098, 10.139, 21.877], [1.349, 8.725, 21.391], [1.285, 3.418, 19.276], [1.109, 10.047, 17.664], [10.102, 8.771, 23.353], [3.097, 8.773, 23.347], [8.347, 2.228, 22.969], [3.095, 3.526, 23.339], [6.636, 7.401, 19.466], [6.62, 5.984, 18.074], [10.096, 3.524, 23.344], [4.846, 0.755, 21.58], [10.114, 9.776, 19.827], [4.967, 4.688, 17.852], [6.766, 9.936, 19.647], [10.108, 7.389, 18.982], [4.785, 8.44, 19.342], [3.085, 5.859, 17.929], [4.849, 6.008, 21.576], [10.151, 5.023, 15.714], [6.595, 3.524, 23.335], [3.08, 4.662, 19.639], [3.095, 10.141, 21.873], [6.697, 0.617, 17.926], [3.102, 6.33, 23.392], [8.334, 4.813, 17.716], [8.349, 0.751, 21.585], [10.052, 4.497, 19.834], [3.129, 2.125, 19.498], [6.556, 2.132, 19.411], [3.097, 1.085, 23.395], [5.98, 7.515, 15.033], [1.345, 0.753, 21.586], [4.844, 3.481, 21.38], [6.596, 10.142, 21.872], [6.668, 4.697, 19.719], [6.599, 6.331, 23.391], [8.586, 10.086, 17.717], [8.353, 3.476, 21.383], [8.35, 6.004, 21.58], [10.092, 1.078, 17.471], [4.838, 3.188, 19.299], [4.845, 2.231, 22.965], [4.85, 7.477, 22.97], [10.098, 6.329, 23.396], [10.098, 4.891, 21.868], [4.829, 7.26, 17.586], [1.349, 7.476, 22.975], [1.613, 2.203, 17.478], [6.6, 8.773, 23.344], [4.85, 9.964, 18.028], [4.848, 8.73, 21.388], [6.594, 1.084, 23.393], [1.281, 8.609, 19.238], [3.033, 4.713, 16.194], [4.283, 3.283, 14.06], [7.899, 8.543, 15.513], [1.144, 4.917, 17.869], [8.526, 3.643, 15.895], [8.459, 6.512, 11.92], [3.473, 7.943, 14.828], [4.663, 3.538, 16.067], [10.139, 2.262, 15.856], [4.763, 1.97, 17.432], [6.494, 3.97, 15.581], [10.198, 8.095, 15.867], [3.126, 10.154, 16.148], [1.569, 3.628, 13.904], [6.397, 3.76, 13.493], [1.691, 8.713, 15.82], [10.173, 3.795, 12.915], [4.822, 8.987, 16.168], [1.205, 3.76, 15.992], [8.128, 2.12, 17.452]]}, "run_times": ["melt and quench of 2 cells with the learned potential PET-MAD, 64 runs (164 atoms): 3,988 to 5,623 s each on 4 vCPUs (AMD EPYC).", "r²SCAN relaxation, 127 runs (164 atoms): 100 to 1,087 s each on 16 vCPUs (AMD EPYC, Intel Xeon).", "HSE06 single point, 4 runs (164 atoms): 388 to 533 s each on 16 vCPUs (AMD EPYC)."]}